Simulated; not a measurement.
{"formula": "Ni4PdN", "space_group": "C2/c", "property": "electric field gradients and quadrupole couplings", "method": {"name": "r²SCAN", "program": "our DFT code", "known_error": "In our tests on 74 crystals, 83 quadrupole couplings of various elements lay typically 10% from the measured ones, and within 25% four times in five, though small ones can be far off."}, "notes": ["The gradients are for atoms at rest. Vzz is the tensor's principal value of largest size. A coupling is the size of eQVzz/h, for the isotope's tabulated quadrupole moment Q (Stone, IAEA, INDC(NDS)-0833, 2021). A site's number counts its element's sites in the structure's order."], "caution": "Some of these results are doubtful; see the notes after them.", "structure": {"cell": {"a": 11.427, "b": 4.595, "c": 5.083, "beta": 106.17}, "sites": [["Ni", "8f", 0.0979, 0.0848, 0.9367], ["Ni", "8f", 0.2019, 0.4148, 0.6526], ["Pd", "4e", 0, 0.3969, 0.25], ["N", "4c", 0.25, 0.25, 0]], "relaxed_in": "r²SCAN", "starting_structure": "a calculated one from the Alexandria database"}, "values": {"sites": {"Ni1": {"Vzz_1e21_V_per_m2": 6.31, "asymmetry": 0.35, "isotope": "61Ni", "quadrupole_coupling_size_MHz": 24.7, "highest_NQR_line_MHz": 12.6}, "Ni2": {"Vzz_1e21_V_per_m2": 7.31, "asymmetry": 0.42, "isotope": "61Ni", "quadrupole_coupling_size_MHz": 28.6, "highest_NQR_line_MHz": 14.7}, "Pd": {"Vzz_1e21_V_per_m2": null}, "N": {"Vzz_1e21_V_per_m2": -0.78, "asymmetry": 0.51, "Vzz_axis": "towards a neighbouring Ni", "isotope": "14N", "quadrupole_coupling_size_MHz": 0.383, "highest_NQR_line_MHz": 0.337}}}, "ground_state": {"method": "r²SCAN", "program": "our DFT code", "energy_above_hull_meV_per_atom": 60, "magnetic_order": "none"}, "notes_on_the_results": {"notes": ["In 10²¹ V/m², Vzz comes out as −2.19 (asymmetry 0.25) at Pd. That isn't given as a value, since it's what is left of large parts that cancel, on which our codes have disagreed.", "By Löwdin's projections, N's p orbital along the axis of Vzz holds 1.43 electrons, and the two across it 1.42 each on average. These counts move charge from anions to cations, so they compare only between sites with like neighbours, and to about 0.03 electron. In our tests an imbalance of under 0.2 electron followed the gradient poorly.", "The gradient at Ni1 and Ni2 is less sure than the known error says. In our repeats of gradients over 0.3 × 10²¹ V/m² that passed our other checks, our DFT code's and VASP's sizes differed by over a quarter at 17 of 48 sites of Ni and 12 of 44 of Ir, against 4% of all others.", "At Ni1 and Ni2, a coarser mesh of k-points may change the gradient by up to a quarter, or by 0.04 × 10²¹ V/m² where it is small."]}, "run_times": {"this_property": ["Our DFT code, r²SCAN single point with electric field gradients, 2 runs (12 atoms): 21 s (768 k-points) and 58 s (1,620 k-points) on 16 vCPUs.", "Our DFT code, r²SCAN single point (12 atoms, 768 k-points): 29 s on 16 vCPUs (AMD EPYC).", "Together these used 29 vCPU-minutes."]}}